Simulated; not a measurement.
{"material": "amorphous La₀.₉Hf₀.₁O₀.₉₄N₀.₄ on Ge", "family": "amorphous insulators on silicon, germanium and other cubic channels", "design": {"channel": "Ge", "host": "La", "guest": "Hf", "share": 0.1, "nitrogen": 0.3}, "what": "band alignment of amorphous La₀.₉Hf₀.₁O₀.₉₄N₀.₄ and Ge(001), as the mean of 10 stacks", "method": "A stack is periodic, with two abrupt interfaces on Ge(001), and has no native oxide, interlayer, hydrogen or fixed charge. The insulator has just enough extra anions to take the electrons of the faces' cut bonds. The insulator was melted and quenched between the faces by the learned potential PET-MAD, with every mass set to 25 u, under restraints that keep the channel whole, its back bonds free of anions, the anions apart and the film unpolarised. Then r²SCAN relaxed it for up to about eight steps at one k-point, with the channel's inner planes held, and lined up the two sides by the potentials at their atoms. The insulator's edges are medians over 6 cells of the glass alone, which PET-MAD quenched and r²SCAN relaxed. They are from PBE0 with 1/ε∞ of exact exchange, in one snapshot of PET-MAD's zero-point and 300 K vibrations. The channel's edges are HSE06's at r²SCAN's lattice, with the valence edge raised as spin–orbit coupling raises r²SCAN's. The code is our DFT code, but for the channel's lattice and spin–orbit shift and the glass's ε∞, which are VASP's. The optical permittivity is from r²SCAN in VASP.", "check_against_measurements": {"summary": "This method failed its check, against internal photoemission from one group on 12 channels and photoemission from seven groups on silicon. Between channels, a change in the insulator's conduction edge over the channel's valence edge was 0.68 eV off (root mean square), where 0.5 was allowed and predicting no change gives 0.70. A change of insulator was 0.69 eV off for electrons, against 0.64, and 0.87 for holes, against 0.92. Without silica, both were about twice as far off as predicting no change. Against internal photoemission, the conduction edges of insulators other than silica lay 0.5 eV too low on silicon, on average, and 0.5 eV too high on germanium. Barriers for holes were 0.7 eV too high on average, and Al₂O₃'s and HfO₂'s on silicon 0.9 to 2.3 eV too high. Nine of the alloy channels weren't compared, SiGe among them. The channel's gap, which the barrier for electrons subtracts, is unchecked, as are the density, the permittivity and the bonds.", "properties": {}}, "caveats": ["The potential feels no long-range field, and it sets where the ions near the interface end up, and so the interface's dipole. Melting eight pairs again in r²SCAN moved their mean barriers by up to 0.7 eV, and the standard errors leave that out.", "A stack has a gap if r²SCAN gives it over 0.3 eV at its one k-point. The others are averaged in, and the mean is unsound if they are the majority.", "By our own rule, a cell is partly crystallised if its cations' strongest Bragg peak is over half a perfect crystal's. Glassy ones have 0.15 to 0.4 of it, and some lie between.", "The hybrid's gaps of these glasses can miss those of real films by about 2 eV either way. Silica's is 9.9 eV against a measured 8.9 (Afanas'ev and Stesmans, 2000)."], "against_photoemission": "This very pair wasn't compared. In the check's Hf₂La₂O₇ on Ge, the insulator's conduction edge over the channel's valence edge is 0.71 eV above one group's measured value, and the barrier for holes is 0.65 eV below what follows from that group's gap of the insulator. Nitrogen moves the valence edge, and this design may miss by another amount.", "percent_of_stacks_with_a_gap": 40.0, "channel_gap_ev": 0.618, "values": {"electron_barrier_ev": null, "hole_barrier_ev": null, "insulator_gap_ev": 3.082, "density_g_cm3": 6.049, "optical_permittivity": 4.835}, "standard_errors_of_sampling": {"electron_barrier_ev": 0.156, "hole_barrier_ev": 0.151, "insulator_gap_ev": 0.039, "density_g_cm3": 0.081, "optical_permittivity": 0.056}, "standard_deviation_between_stacks_ev": 0.444, "with_the_glass_edges_from": {"r2scan": {"electron_barrier_ev": null, "hole_barrier_ev": null}, "hse06": {"electron_barrier_ev": null, "hole_barrier_ev": null}, "dielectric_dependent_pbe0_at_rest": {"electron_barrier_ev": null, "hole_barrier_ev": null}}, "partly_crystallised_but_counted_with_the_rest": {"stacks": "0 of 10", "cells_of_the_glass": "2 of 6"}, "definitions": "The barrier for holes is the channel's valence edge less the insulator's, and that for electrons is the insulator's conduction edge less the channel's. By our own rule, the glass's valence edge passes over one filled level for every 20 anions, which in oxides usually puts it 0.2 to 0.7 eV under the highest, and with nitrogen can put it further. Its conduction edge passes over up to as many empty levels that are spread over fewer than ten atoms.", "notes_on_the_results": {"why_null": "Most of this design's stacks have no gap, so charge can cross their interfaces and pin the line-up. The mean barriers are left null, as are those of each stack with no gap."}, "run_times": ["r²SCAN and HSE06 on the channel's crystal in our DFT code (8 atoms): 44 s on 16 vCPUs (Intel Xeon).", "melt, quench and vibrations of the glass with PET-MAD, 6 runs (94 atoms): 1,644 to 1,760 s each on 4 vCPUs (AMD EPYC).", "r²SCAN relaxation of the glass in our DFT code, 6 runs (94 atoms): 402 to 1,306 s each on 16 vCPUs (AMD EPYC, Intel Xeon).", "levels of the glass in our DFT code, once with HSE06 and twice with dielectric-dependent PBE0, 6 runs (94 atoms): 404 to 981 s each on 16 vCPUs (AMD EPYC, Intel Xeon).", "melt and quench of the insulator on the channel with PET-MAD, 10 runs (217 atoms): 721 to 1,176 s each on 16 vCPUs (AMD EPYC, Intel Xeon).", "r²SCAN relaxation of the stack in our DFT code, 10 runs (217 atoms): 550 to 1,629 s each on 16 vCPUs (AMD EPYC, Intel Xeon)."]}